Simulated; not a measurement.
{"material": "amorphous Ti₀.₉Zr₀.₁O₂ on GaP", "family": "amorphous insulators on silicon, germanium and other cubic channels", "design": {"channel": "GaP", "host": "Ti", "guest": "Zr", "share": 0.1, "nitrogen": 0}, "what": "one cell of amorphous Ti₀.₉Zr₀.₁O₂", "formula": "Ti31Zr3O68", "method": "Quenched from the melt with the learned potential PET-MAD, which also gave the vibrations, and relaxed with its cell in r²SCAN (our DFT code). The gap with vibrations is from one snapshot, so its difference from the gap at rest is noisy. A gap is at Γ. It passes over one filled level for every 20 anions, and up to as many empty ones that are spread over fewer than ten atoms. Our DFT code is version 0.2.0, and VASP is version 6.6.1, in our patched build r10. PET-MAD gives forces in two ways, as the gradient of its energy and by a quicker direct prediction, which needn't agree with it. This cell was quenched with the gradient, and the glasses in the method's own check against measurements with the direct forces. The optical permittivity is from r²SCAN in VASP.", "check_against_measurements": {"summary": "This method failed its check, against internal photoemission from one group on 12 channels and photoemission from seven groups on silicon. Between channels, a change in the insulator's conduction edge over the channel's valence edge was 0.68 eV off (root mean square), where 0.5 was allowed and predicting no change gives 0.70. A change of insulator was 0.69 eV off for electrons, against 0.64, and 0.87 for holes, against 0.92. Without silica, both were about twice as far off as predicting no change. Against internal photoemission, the conduction edges of insulators other than silica lay 0.5 eV too low on silicon, on average, and 0.5 eV too high on germanium. Barriers for holes were 0.7 eV too high on average, and Al₂O₃'s and HfO₂'s on silicon 0.9 to 2.3 eV too high. Nine of the alloy channels weren't compared, SiGe among them. The channel's gap, which the barrier for electrons subtracts, is unchecked, as are the density, the permittivity and the bonds.", "properties": {}}, "caveats": ["By our own rule, a cell is partly crystallised if its cations' strongest Bragg peak is over half a perfect crystal's. Glassy ones have 0.15 to 0.4 of it, and some lie between.", "The hybrid's gaps of these glasses can miss those of real films by about 2 eV either way. Silica's is 9.9 eV against a measured 8.9 (Afanas'ev and Stesmans, 2000)."], "quench_ps": 14.4, "partly_crystallised": false, "density_g_cm3": 3.285, "optical_permittivity_zz": 4.476, "gap_ev": {"r2scan": 3.469, "hse06": 4.658, "dielectric_dependent_pbe0": 5.169, "dielectric_dependent_pbe0_with_vibrations": 4.969}, "cations": {"Ti": {"anions_around": 5.226, "median_bond_angstrom": 1.91}, "Zr": {"anions_around": 6.667, "median_bond_angstrom": 2.135}}, "largest_force_left_ev_angstrom": 0.052, "structure_from_learned_potential": {"lattice_angstrom": [[11.315, 0.0, 0.0], [0.0, 11.315, 0.0], [0.0, 0.0, 11.315]], "sites_fractional": [["O", 0.6961, 0.2572, 0.1494], ["Ti", 0.8898, 0.3005, 0.7588], ["Ti", 0.3999, 0.1757, 0.7115], ["O", 0.541, 0.902, 0.4323], ["Ti", 0.6408, 0.6492, 0.2532], ["O", 0.1048, 0.7653, 0.3493], ["O", 0.8157, 0.5158, 0.9374], ["Ti", 0.6107, 0.4385, 0.4159], ["O", 0.2658, 0.2376, 0.6128], ["O", 0.9057, 0.4588, 0.7169], ["Ti", 0.7108, 0.9216, 0.3541], ["O", 0.5002, 0.7255, 0.9417], ["O", 0.5847, 0.5582, 0.7966], ["O", 0.1165, 0.8139, 0.7891], ["O", 0.3392, 0.8311, 0.7695], ["Ti", 0.7657, 0.8836, 0.846], ["O", 0.0985, 0.5595, 0.7595], ["O", 0.1068, 0.3097, 0.2133], ["Ti", 0.9863, 0.063, 0.3637], ["O", 0.2498, 0.1186, 0.0972], ["O", 0.2568, 0.3862, 0.3837], ["Ti", 0.9882, 0.8155, 0.2581], ["O", 0.6847, 0.2987, 0.3881], ["O", 0.17, 0.0219, 0.6719], ["O", 0.0908, 0.4129, 0.5341], ["O", 0.9696, 0.0465, 0.5364], ["O", 0.0966, 0.1861, 0.4292], ["O", 0.3231, 0.9125, 0.2745], ["O", 0.674, 0.998, 0.9461], ["O", 0.5229, 0.1423, 0.0861], ["Ti", 0.4755, 0.7066, 0.7846], ["Ti", 0.839, 0.0067, 0.6277], ["Ti", 0.6732, 0.0927, 0.0838], ["O", 0.7066, 0.7664, 0.3393], ["O", 0.5258, 0.5839, 0.3503], ["O", 0.7343, 0.5147, 0.3133], ["O", 0.6686, 0.6334, 0.0972], ["Ti", 0.2288, 0.9462, 0.8027], ["O", 0.3142, 0.6341, 0.3273], ["Ti", 0.4289, 0.8058, 0.0654], ["O", 0.4581, 0.0574, 0.6225], ["O", 0.5291, 0.1769, 0.8183], ["O", 0.0848, 0.9905, 0.2657], ["O", 0.3973, 0.9599, 0.0315], ["O", 0.0274, 0.2403, 0.6935], ["Ti", 0.011, 0.5255, 0.6063], ["Ti", 0.7905, 0.3581, 0.0161], ["O", 0.8825, 0.9208, 0.3442], ["O", 0.7234, 0.7365, 0.8729], ["Ti", 0.9878, 0.5275, 0.8838], ["Ti", 0.3755, 0.4786, 0.3003], ["O", 0.7534, 0.1942, 0.9605], ["Ti", 0.5934, 0.4183, 0.7104], ["Zr", 0.4098, 0.7991, 0.36], ["O", 0.3588, 0.6072, 0.7666], ["Ti", 0.1153, 0.1533, 0.5987], ["O", 0.3154, 0.1036, 0.8369], ["O", 0.4492, 0.345, 0.6756], ["Ti", 0.089, 0.3429, 0.3709], ["Zr", 0.2178, 0.691, 0.6995], ["O", 0.0534, 0.8333, 0.1081], ["O", 0.5078, 0.7636, 0.2072], ["O", 0.8806, 0.155, 0.2875], ["O", 0.6721, 0.9893, 0.7287], ["Ti", 0.6761, 0.5948, 0.9434], ["Ti", 0.1326, 0.454, 0.1524], ["O", 0.2825, 0.5419, 0.5646], ["O", 0.2891, 0.4732, 0.1637], ["Ti", 0.1954, 0.6669, 0.4376], ["O", 0.9028, 0.6821, 0.2441], ["Ti", 0.0309, 0.8306, 0.9409], ["Ti", 0.8043, 0.296, 0.2792], ["O", 0.9053, 0.579, 0.4865], ["Ti", 0.3689, 0.1313, 0.0009], ["Ti", 0.3185, 0.3929, 0.5451], ["Ti", 0.569, 0.9395, 0.5949], ["O", 0.9214, 0.3718, 0.3723], ["O", 0.0822, 0.482, 0.0024], ["O", 0.6864, 0.9975, 0.2143], ["O", 0.863, 0.8762, 0.7085], ["Ti", 0.6816, 0.1382, 0.8225], ["O", 0.6285, 0.4181, 0.9973], ["O", 0.7092, 0.3148, 0.7601], ["Ti", 0.9034, 0.5446, 0.3362], ["O", 0.2926, 0.7697, 0.5122], ["O", 0.0733, 0.5202, 0.2961], ["O", 0.4534, 0.398, 0.4487], ["O", 0.3976, 0.2951, 0.0065], ["Ti", 0.5316, 0.3205, 0.0893], ["O", 0.0912, 0.6685, 0.5683], ["O", 0.1574, 0.9536, 0.9498], ["O", 0.6456, 0.4683, 0.5699], ["O", 0.8674, 0.394, 0.1484], ["O", 0.5442, 0.7979, 0.6599], ["O", 0.9253, 0.3299, 0.9077], ["O", 0.8967, 0.9138, 0.935], ["Zr", 0.2134, 0.9441, 0.1333], ["O", 0.2813, 0.7717, 0.0822], ["O", 0.5018, 0.398, 0.2239], ["O", 0.7222, 0.9881, 0.5112], ["O", 0.8303, 0.1374, 0.729], ["O", 0.978, 0.6797, 0.925]]}, "structure_after_r2scan": {"lattice_angstrom": [[11.48, 0.138, 0.019], [0.138, 10.994, 0.199], [0.019, 0.199, 11.401]], "sites_fractional": [["O", 0.6953, 0.2526, 0.15], ["Ti", 0.8877, 0.3002, 0.7585], ["Ti", 0.3994, 0.1779, 0.7098], ["O", 0.5453, 0.9122, 0.431], ["Ti", 0.6462, 0.6521, 0.2496], ["O", 0.1038, 0.7547, 0.3499], ["O", 0.8103, 0.5145, 0.9347], ["Ti", 0.6075, 0.4344, 0.4148], ["O", 0.2638, 0.2404, 0.6108], ["O", 0.9064, 0.4629, 0.7151], ["Ti", 0.7182, 0.9199, 0.3595], ["O", 0.4994, 0.7064, 0.9445], ["O", 0.5868, 0.5571, 0.7913], ["O", 0.1186, 0.8112, 0.8009], ["O", 0.3381, 0.8248, 0.7781], ["Ti", 0.7689, 0.8833, 0.8485], ["O", 0.0967, 0.5505, 0.7655], ["O", 0.1156, 0.3036, 0.2179], ["Ti", 0.9888, 0.0601, 0.368], ["O", 0.2528, 0.1223, 0.089], ["O", 0.2539, 0.3951, 0.3849], ["Ti", 0.9911, 0.8143, 0.2606], ["O", 0.681, 0.2913, 0.3867], ["O", 0.1733, 0.018, 0.6724], ["O", 0.0886, 0.4202, 0.5321], ["O", 0.9712, 0.0447, 0.5406], ["O", 0.0967, 0.1839, 0.4309], ["O", 0.3261, 0.9307, 0.2673], ["O", 0.6735, 0.9947, 0.9459], ["O", 0.5216, 0.1374, 0.0859], ["Ti", 0.4702, 0.7029, 0.7855], ["Ti", 0.8411, 0.0056, 0.6291], ["Ti", 0.6727, 0.0889, 0.0834], ["O", 0.7055, 0.7615, 0.3492], ["O", 0.5301, 0.5767, 0.3344], ["O", 0.7381, 0.5094, 0.3144], ["O", 0.6753, 0.6373, 0.0964], ["Ti", 0.2284, 0.9452, 0.8082], ["O", 0.3238, 0.6436, 0.3346], ["Ti", 0.4308, 0.8011, 0.0615], ["O", 0.4603, 0.0603, 0.6215], ["O", 0.5279, 0.18, 0.8154], ["O", 0.0816, 0.9896, 0.2619], ["O", 0.4002, 0.9572, 0.0169], ["O", 0.0251, 0.2368, 0.6947], ["Ti", 0.0101, 0.5351, 0.6035], ["Ti", 0.7875, 0.3542, 0.0154], ["O", 0.8879, 0.9154, 0.3541], ["O", 0.7173, 0.7366, 0.8696], ["Ti", 0.9798, 0.523, 0.8852], ["Ti", 0.3735, 0.4821, 0.2964], ["O", 0.7481, 0.1923, 0.9594], ["Ti", 0.5892, 0.4182, 0.7079], ["Zr", 0.4166, 0.8158, 0.3543], ["O", 0.3614, 0.5955, 0.7703], ["Ti", 0.1143, 0.1536, 0.5988], ["O", 0.3154, 0.1054, 0.8345], ["O", 0.4446, 0.3483, 0.6707], ["Ti", 0.0887, 0.3477, 0.3692], ["Zr", 0.2115, 0.6781, 0.7179], ["O", 0.0575, 0.8279, 0.11], ["O", 0.5134, 0.7726, 0.2034], ["O", 0.8804, 0.1532, 0.2941], ["O", 0.6722, 0.9867, 0.7297], ["Ti", 0.6678, 0.5936, 0.945], ["Ti", 0.1331, 0.4514, 0.1487], ["O", 0.2844, 0.5513, 0.5672], ["O", 0.2847, 0.4851, 0.1639], ["Ti", 0.2129, 0.681, 0.4503], ["O", 0.8961, 0.6875, 0.2408], ["Ti", 0.0283, 0.8318, 0.9472], ["Ti", 0.8019, 0.2985, 0.2796], ["O", 0.9089, 0.5897, 0.484], ["Ti", 0.3714, 0.1341, 0.995], ["Ti", 0.3182, 0.3951, 0.543], ["Ti", 0.5718, 0.9401, 0.5936], ["O", 0.9211, 0.3692, 0.3718], ["O", 0.0765, 0.473, 0.0014], ["O", 0.6965, 0.9916, 0.2146], ["O", 0.8678, 0.8721, 0.7143], ["Ti", 0.679, 0.1364, 0.8215], ["O", 0.6256, 0.421, 0.9989], ["O", 0.7092, 0.3169, 0.7602], ["Ti", 0.9016, 0.5477, 0.3363], ["O", 0.3008, 0.7967, 0.4997], ["O", 0.0634, 0.5157, 0.283], ["O", 0.4501, 0.3981, 0.4462], ["O", 0.401, 0.3017, 0.9988], ["Ti", 0.5288, 0.3181, 0.0883], ["O", 0.1001, 0.6789, 0.5767], ["O", 0.1531, 0.9582, 0.9512], ["O", 0.6401, 0.4673, 0.5657], ["O", 0.8647, 0.3883, 0.1448], ["O", 0.5397, 0.7956, 0.6585], ["O", 0.9218, 0.3251, 0.9066], ["O", 0.8957, 0.9182, 0.94], ["Zr", 0.2117, 0.9448, 0.131], ["O", 0.2857, 0.7704, 0.0912], ["O", 0.4914, 0.3883, 0.221], ["O", 0.7258, 0.9825, 0.5154], ["O", 0.8282, 0.1349, 0.7312], ["O", 0.9729, 0.679, 0.9242]]}, "run_times": ["r²SCAN and HSE06 on the channel's crystal in our DFT code (8 atoms): 15 s on 16 vCPUs (AMD EPYC).", "melt and quench of the insulator on the channel with PET-MAD, 10 runs (220 atoms): 668 to 1,738 s each on 16 vCPUs (AMD EPYC, Intel Xeon).", "r²SCAN relaxation of the stack in our DFT code, 10 runs (220 atoms): 208 to 366 s each on 16 vCPUs (Intel Xeon).", "melt, quench and vibrations of the glass with PET-MAD, on its energy's gradient, 6 runs (102 atoms): 3,658 to 3,861 s each on 4 vCPUs (AMD EPYC).", "r²SCAN relaxation of the glass in our DFT code, 6 runs (102 atoms): 208 to 464 s each on 16 vCPUs (AMD EPYC, Intel Xeon).", "levels of the glass in our DFT code, once with HSE06 and twice with dielectric-dependent PBE0, 6 runs (102 atoms): 257 to 1,268 s each on 16 vCPUs (AMD EPYC, Intel Xeon)."]}